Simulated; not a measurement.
{"material": "amorphous SiO₂/largely crystalline HfO₂ with an oxide layer of 75% Ce and 25% Dy", "family": "dipole layers between amorphous silica and largely crystalline hafnia", "design": {"dopant": "Ce", "codopant": "Dy", "share": 25}, "added_cations_1e14_per_cm2": {"Ce": 5.44, "Dy": 1.81}, "method": "Learned potentials made this structure. NEP89 quenched the two films, and PET-MAD relaxed them, and then, with every mass set to 25 u, melted the middle of the stack at 5000 K, held it at 3200 K for 4.5 ps, cooled it to 1400 K in 9 ps and then to 100 K, and relaxed it. r²SCAN in our DFT code at 500 eV (PAW, Γ point, dipole correction) then relaxed it for up to 12 steps, towards 0.12 eV/Å. Atoms tagged 0 stayed where the potentials put them, and those tagged 2 moved as one body. The undoped stacks' and crystalline oxides' values were calculated beforehand in our DFT code, with the same PAW files. A threshold shift is the vacuum step of a blank, which is the same stack with a layer of HfO₂, less this stack's. The learned potential is poor for open 4f shells, so it melted Y in place of Dy, and only the DFT relaxation tells the two apart. There Dy is trivalent, with its 4f electrons held in the core, so their levels are left out of the gap.", "check_against_measurements": "This method missed its check: for six elements, differences between mean shifts were 0.32 V off, where 0.25 was allowed and predicting no change gives 0.44. That supports a large change's direction, and not its size. The other quantities are unchecked. No measured shift was compared for Ce. Measured with Dy alone, in other stacks: about −0.25 V from a 1 nm cap, of which an unknown share reached the interface (Van Elshocht et al., Journal of Vacuum Science and Technology B 27, 209, 2009).", "limits": "There is no silicon channel, gate metal or fixed charge, and the layer was put at the interface by hand. The potentials have no explicit long-range electrostatics. PET-MAD's energies favour large dipoles more than r²SCAN's do, so it probably exaggerates differences between layers. The slab's free faces can set its gap. The melt's height is fixed by an assumed volume for each oxide, which the added thickness mostly repeats.", "note": "This is one small glass. Its step scatters from glass to glass by 0.6 to 1.2 V, depending on the layer, so only the mean of many is a prediction. A state's shares are as our DFT code divides it among the atoms, and another division would give other shares.", "caution": "Some of these results are doubtful; see the notes after them.", "zero_of_the_shifts": "The blank only adds HfO₂ to HfO₂, which should shift nothing, yet its vacuum step lies 0.26 ± 0.05 V from that of the stack with no layer, for an unknown cause. So the zero of these shifts is unsure by about that much, and those from the blank were mostly more negative than the measured ones.", "threshold_shift_of_all_cells_V": {"mean": -0.391, "standard_error": 0.057, "cells": 126, "mean_from_the_stack_with_no_layer": -0.13}, "r2SCAN": {"vacuum_step_hafnia_less_silica_eV": -0.675, "slab_gap_eV": 1.255, "highest_filled_state_shares": {"Si": 0.0, "O": 0.95, "Hf": 0.05, "Ce": 0.0, "Dy": 0.0}, "lowest_empty_state_shares": {"Si": 0.0, "O": 0.03, "Hf": 0.0, "Ce": 0.97, "Dy": 0.0}, "threshold_shift_V": -0.729, "largest_force_left_eV_per_angstrom": 0.116, "dopants": {"Ce": {"effective_coordination_number": 4.46, "oxygen_bond_angstrom": 2.204, "share_of_its_oxygens_on_Si": 0.38, "share_of_its_oxygens_on_Hf": 0.43}, "Dy": {"effective_coordination_number": 5.06, "oxygen_bond_angstrom": 2.214, "share_of_its_oxygens_on_Si": 0.45, "share_of_its_oxygens_on_Hf": 0.55}}, "Si_O_Si_bridges": 42, "oxygens_on_one_Si": 11, "O_O_bonds": 0}, "structure_from_the_learned_potentials": {"cell_angstrom": [10.5, 10.5, 29.0], "elements": "Si O Si O O Si Si O Si O O O O Si O Si O O O O Si O Si O O Si Si Si O O O O Si O O Si O O O Si O O O Si O Si O O O O O O O Si Si O O O O O O O Si Si Si O Si O O Si O O O Hf O O O Hf Hf O Hf O O O O O O O O O O Hf O O O Hf O O O Hf O O O O O Hf O O O Hf O Hf O Hf Hf O Hf O O O O O Hf Hf O Hf Hf O O O Hf O Hf Hf O O Hf O O O Hf O Hf Hf O O Ce Ce O Dy O O O O O Ce O O O Ce Ce O O O O Dy Ce", "tags": "00001100011011111111101000011110101011010100110101001100111000000000110012211121221212212221111111212211222122122122121112221111221221122122211111111111111111111111111", "positions_angstrom": [[4.75, 7.036, 8.54], [2.42, 5.132, 5.794], [0.911, 1.338, 6.059], [9.968, 1.146, 5.29], [9.841, 4.585, 12.346], [7.196, 5.514, 9.22], [4.015, 5.354, 6.172], [6.361, 6.863, 8.75], [9.177, 10.267, 5.723], [0.45, 8.643, 9.914], [2.55, 7.447, 12.142], [8.077, 5.046, 7.893], [0.957, 2.386, 12.383], [3.77, 0.174, 10.72], [5.942, 4.612, 9.788], [3.592, 5.78, 15.734], [3.315, 4.719, 10.059], [0.176, 1.033, 14.636], [4.523, 0.671, 9.339], [2.161, 0.069, 10.583], [1.896, 4.735, 9.286], [4.184, 5.686, 7.781], [3.899, 7.675, 11.276], [8.884, 2.545, 8.005], [4.571, 6.675, 5.384], [6.017, 2.934, 6.147], [1.333, 4.062, 6.388], [8.314, 4.67, 11.797], [0.929, 6.749, 14.223], [10.23, 7.677, 16.687], [4.373, 9.234, 11.312], [9.097, 10.41, 7.363], [0.744, 3.919, 11.902], [2.568, 8.235, 5.403], [2.707, 4.431, 16.196], [8.727, 3.839, 7.032], [4.883, 6.374, 11.534], [6.972, 1.232, 9.767], [7.56, 3.459, 5.943], [2.136, 6.323, 13.281], [10.188, 4.301, 6.395], [6.351, 1.69, 12.417], [1.618, 2.688, 5.553], [0.97, 7.788, 8.756], [1.377, 6.256, 8.899], [7.53, 1.678, 11.274], [4.386, 8.223, 7.48], [8.026, 3.209, 11.137], [6.209, 0.022, 7.399], [9.856, 0.869, 9.783], [0.701, 8.116, 7.221], [10.209, 9.089, 5.203], [0.83, 4.065, 10.283], [4.729, 4.867, 10.854], [6.171, 10.5, 5.769], [0.667, 1.459, 7.659], [8.185, 5.699, 10.491], [4.318, 2.465, 14.185], [3.677, 7.452, 9.672], [5.818, 1.536, 5.308], [7.659, 10.104, 5.193], [1.819, 3.884, 7.91], [4.148, 8.184, 5.857], [5.887, 1.155, 8.509], [1.2, 8.951, 5.917], [4.926, 4.071, 5.755], [9.696, 1.158, 8.249], [5.078, 9.391, 5.268], [1.881, 4.852, 12.595], [4.87, 2.304, 12.663], [1.77, 10.483, 5.929], [5.759, 2.565, 7.718], [4.256, 0.678, 19.76], [4.416, 2.382, 23.382], [0.416, 9.386, 21.794], [7.432, 5.081, 13.06], [9.512, 4.088, 19.938], [5.424, 9.434, 19.542], [7.082, 7.632, 22.28], [6.721, 1.55, 15.274], [4.419, 5.881, 23.381], [3.273, 0.633, 23.804], [1.458, 5.76, 18.21], [5.715, 7.631, 23.752], [7.63, 3.977, 16.194], [0.418, 5.884, 21.794], [5.667, 9.385, 21.796], [9.579, 7.494, 19.866], [0.463, 4.132, 23.749], [8.192, 2.382, 21.991], [8.195, 5.883, 21.989], [2.816, 4.119, 18.497], [6.7, 2.384, 18.136], [6.099, 8.213, 14.251], [1.572, 4.115, 20.169], [5.422, 5.902, 19.695], [9.26, 2.428, 18.017], [1.573, 0.613, 20.079], [8.523, 4.132, 23.802], [0.136, 5.8, 19.716], [5.664, 2.384, 21.795], [3.274, 7.633, 23.803], [4.102, 2.478, 17.905], [1.592, 7.665, 20.079], [0.413, 2.381, 21.791], [9.668, 2.381, 23.379], [3.272, 4.133, 23.807], [4.334, 7.676, 19.869], [5.714, 4.131, 23.751], [9.671, 9.381, 23.382], [6.805, 0.64, 20.139], [9.667, 5.881, 23.379], [0.466, 0.633, 23.751], [8.036, 4.096, 18.437], [1.831, 4.133, 22.278], [2.944, 9.383, 21.992], [2.735, 0.614, 18.293], [5.667, 5.882, 21.794], [6.805, 5.782, 18.269], [9.555, 0.665, 19.911], [4.28, 4.069, 19.946], [8.525, 0.634, 23.806], [4.418, 9.383, 23.381], [7.081, 0.632, 22.281], [6.852, 7.74, 19.949], [0.124, 9.331, 19.693], [8.18, 7.431, 18.258], [1.547, 2.446, 18.193], [2.942, 2.383, 21.993], [2.945, 5.881, 21.992], [5.389, 2.366, 19.703], [5.714, 0.634, 23.753], [1.831, 0.632, 22.277], [2.866, 7.625, 18.407], [8.983, 9.171, 14.553], [8.193, 9.383, 21.998], [1.833, 7.632, 22.278], [3.889, 9.367, 18.071], [8.524, 7.63, 23.806], [0.465, 7.634, 23.75], [7.08, 4.132, 22.278], [6.822, 4.062, 20.147], [8.099, 0.642, 18.457], [0.168, 2.373, 19.665], [8.685, 0.766, 11.984], [3.902, 1.274, 11.9], [1.898, 2.311, 14.887], [8.921, 2.349, 15.379], [5.142, 5.28, 15.847], [0.547, 5.763, 16.16], [2.832, 7.071, 16.376], [9.081, 9.334, 18.325], [9.33, 5.666, 17.974], [0.125, 3.632, 15.419], [8.734, 0.451, 16.438], [5.522, 2.96, 16.122], [4.799, 3.776, 12.005], [1.352, 9.476, 18.058], [3.498, 6.038, 14.127], [7.04, 9.529, 15.405], [0.254, 0.274, 11.507], [3.979, 5.842, 18.26], [2.418, 0.84, 16.194], [7.535, 7.57, 16.353], [6.569, 9.8, 17.882], [6.79, 6.222, 14.776], [0.011, 9.483, 15.907]]}, "structure_after_r2SCAN": {"cell_angstrom": [10.5, 10.5, 29.0], "elements": "Si O Si O O Si Si O Si O O O O Si O Si O O O O Si O Si O O Si Si Si O O O O Si O O Si O O O Si O O O Si O Si O O O O O O O Si Si O O O O O O O Si Si Si O Si O O Si O O O Hf O O O Hf Hf O Hf O O O O O O O O O O Hf O O O Hf O O O Hf O O O O O Hf O O O Hf O Hf O Hf Hf O Hf O O O O O Hf Hf O Hf Hf O O O Hf O Hf Hf O O Hf O O O Hf O Hf Hf O O Ce Ce O Dy O O O O O Ce O O O Ce Ce O O O O Dy Ce", "tags": "00001100011011111111101000011110101011010100110101001100111000000000110012211121221212212221111111212211222122122122121112221111221221122122211111111111111111111111111", "positions_angstrom": [[4.75, 7.036, 8.54], [2.42, 5.132, 5.794], [0.911, 1.338, 6.059], [9.968, 1.146, 5.29], [9.816, 4.547, 12.335], [7.192, 5.507, 9.194], [4.015, 5.354, 6.172], [6.361, 6.863, 8.75], [9.177, 10.267, 5.723], [0.426, 8.614, 9.926], [2.677, 7.37, 12.132], [8.077, 5.046, 7.893], [0.816, 2.298, 12.218], [3.824, 0.105, 10.745], [5.969, 4.552, 9.74], [4.018, 5.376, 15.416], [3.313, 4.729, 10.028], [0.771, 0.499, 14.228], [4.574, 0.702, 9.408], [2.244, -0.07, 10.528], [1.889, 4.74, 9.272], [4.184, 5.686, 7.781], [4.008, 7.636, 11.255], [8.884, 2.545, 8.005], [4.571, 6.675, 5.384], [6.017, 2.934, 6.147], [1.333, 4.062, 6.388], [8.34, 4.535, 11.641], [1.224, 6.668, 14.216], [10.7, 7.189, 16.586], [4.491, 9.189, 11.332], [9.097, 10.41, 7.363], [0.696, 3.854, 11.827], [2.568, 8.235, 5.403], [3.156, 4.039, 15.927], [8.727, 3.839, 7.032], [4.973, 6.319, 11.437], [7.083, 1.124, 9.652], [7.56, 3.459, 5.943], [2.32, 6.156, 13.175], [10.188, 4.301, 6.395], [6.405, 1.664, 12.138], [1.618, 2.688, 5.553], [0.97, 7.788, 8.756], [1.395, 6.266, 8.891], [7.674, 1.595, 11.123], [4.386, 8.223, 7.48], [8.228, 3.096, 10.899], [6.209, 0.022, 7.399], [9.839, 0.822, 9.785], [0.701, 8.116, 7.221], [10.209, 9.089, 5.203], [0.782, 4.071, 10.221], [4.749, 4.812, 10.794], [6.171, 10.5, 5.769], [0.667, 1.459, 7.659], [8.21, 5.665, 10.443], [4.661, 2.308, 14.119], [3.691, 7.476, 9.668], [5.818, 1.536, 5.308], [7.659, 10.104, 5.193], [1.819, 3.884, 7.91], [4.148, 8.184, 5.857], [5.887, 1.155, 8.509], [1.2, 8.951, 5.917], [4.926, 4.071, 5.755], [9.696, 1.158, 8.249], [5.078, 9.391, 5.268], [1.856, 4.763, 12.489], [4.967, 2.225, 12.534], [1.77, 10.483, 5.929], [5.759, 2.565, 7.718], [4.866, 0.228, 19.4], [5.062, 1.906, 23.035], [1.061, 8.91, 21.446], [7.318, 4.764, 12.824], [10.118, 3.593, 19.636], [6.043, 8.97, 19.207], [7.728, 7.156, 21.932], [7.238, 1.134, 14.862], [5.064, 5.405, 23.034], [3.918, 0.157, 23.456], [2.06, 5.308, 17.936], [6.361, 7.154, 23.404], [8.182, 3.518, 15.764], [1.064, 5.408, 21.446], [6.312, 8.908, 21.448], [10.19, 6.994, 19.523], [1.109, 3.656, 23.401], [8.838, 1.906, 21.643], [8.84, 5.406, 21.641], [3.43, 3.668, 18.186], [7.301, 1.946, 17.776], [6.411, 7.802, 14.139], [2.188, 3.601, 19.815], [6.061, 5.446, 19.337], [9.866, 1.944, 17.708], [2.188, 0.166, 19.726], [9.168, 3.656, 23.454], [0.734, 5.303, 19.424], [6.309, 1.907, 21.448], [3.92, 7.157, 23.456], [4.716, 2.074, 17.52], [2.195, 7.202, 19.767], [1.058, 1.905, 21.443], [10.313, 1.905, 23.031], [3.917, 3.657, 23.459], [4.957, 7.2, 19.555], [6.359, 3.655, 23.404], [10.316, 8.905, 23.034], [7.422, 0.179, 19.789], [10.313, 5.405, 23.031], [1.112, 0.157, 23.403], [8.661, 3.588, 18.133], [2.477, 3.656, 21.93], [3.59, 8.907, 21.644], [3.331, 0.084, 17.976], [6.312, 5.406, 21.447], [7.421, 5.283, 17.859], [10.175, 0.205, 19.585], [4.901, 3.598, 19.612], [9.17, 0.158, 23.458], [5.064, 8.906, 23.033], [7.727, 0.156, 21.933], [7.467, 7.265, 19.558], [0.7, 8.857, 19.358], [8.845, 6.934, 17.898], [2.154, 1.968, 17.752], [3.587, 1.907, 21.645], [3.591, 5.405, 21.644], [6.002, 1.899, 19.374], [6.36, 0.158, 23.405], [2.476, 0.156, 21.929], [3.456, 7.161, 18.131], [9.427, 8.778, 14.093], [8.839, 8.907, 21.65], [2.478, 7.156, 21.93], [4.496, 8.878, 17.766], [9.17, 7.153, 23.458], [1.111, 7.158, 23.402], [7.726, 3.656, 21.93], [7.445, 3.6, 19.798], [8.709, 0.196, 18.119], [0.796, 1.884, 19.311], [8.74, 0.747, 12.046], [3.882, 1.168, 11.978], [2.409, 1.851, 14.916], [9.404, 1.817, 14.832], [5.565, 4.903, 15.473], [1.032, 5.274, 15.982], [3.339, 6.672, 16.111], [9.584, 8.88, 18.072], [9.952, 5.109, 17.634], [0.606, 3.128, 15.184], [9.278, -0.001, 16.055], [6.135, 2.611, 15.851], [4.723, 3.67, 11.893], [1.93, 8.996, 17.737], [3.707, 5.663, 13.852], [7.431, 9.193, 15.146], [0.331, 0.174, 11.494], [4.588, 5.375, 17.93], [3.097, 0.247, 15.884], [8.124, 7.29, 16.062], [7.08, 9.477, 17.5], [7.257, 5.885, 14.629], [0.471, 8.835, 15.41]]}, "notes_on_the_results": {"known_limit": "Where our DFT code holds a lanthanide's 4f shell in the core, it uses pslibrary's PAW files with an added f projector. That projector was set by agreement with VASP, so a repeat in VASP isn't wholly independent. "}, "run_times": ["melt and quench of 2 cells with the learned potential PET-MAD, 64 runs (167 atoms): 2,269 to 6,037 s each on 4 vCPUs (AMD EPYC, Intel Xeon).", "r²SCAN relaxation in our DFT code, 127 runs (167 atoms): 453 to 4,989 s each on 16 vCPUs (AMD EPYC, Intel Xeon).", "HSE06 single point in our DFT code, 4 runs (167 atoms): 740 to 1,771 s each on 16 vCPUs (Intel Xeon).", "r²SCAN relaxation in our DFT code, with no result as it passed its time limit: 21,604 s on 16 vCPUs (Intel Xeon)."]}